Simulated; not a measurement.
{"formula": "RaCe2EuO6", "space_group": "Pmc2_1", "property": "Mössbauer parameters", "of": {"nucleus": "151Eu"}, "method": {"name": "r²SCAN", "program": "dft", "known_error": "In our tests its isomer shifts missed 26 measured ones by 1.3 mm/s on average, of a range of 14."}, "notes": ["The parameters are for atoms at rest. Velocities are for the γ ray of 21.54 keV. The coupling is eQVzz, for the ground level's tabulated quadrupole moment Q of +903 mb (Stone, IAEA, INDC(NDS)-0833, 2021).", "The isomer shift is against EuF₃, from the density at the nucleus by a straight line that is fitted to the measured shifts of 26 sites. It spreads the shifts of Eu(II) about half as widely again as they are measured. For Eu(III) it has held only in oxides and a fluoride. Beside Cl and Br, r²SCAN left that ion partly divalent, and its shift 4 mm/s too low. We haven't compared this nucleus's calculated couplings with measured ones.", "Spin–orbit coupling is left out, which can move the gradients at and beside Ce and Eu. In our tests it moved some heavy elements' by next to nothing, and Bi's in Bi₂Se₃ by over half.", "The gradients are those of the magnetic state, whose order, uneven filling of the orbitals or slight distortion can give a site a gradient or an asymmetry that the structure's symmetry forbids.", "In a metal, Eu that is really trivalent or of intermediate valence can come out too nearly divalent, with a shift that is several mm/s too low.", "The remaining notes are on the crystal's structure and ground state.", "Rough estimates, from structures that learned potentials relaxed, put some other structures of this formula higher, and DFT didn't calculate them.", "Nearly all the compounds of Ra from which the hull is built are copies of like elements' compounds, so a missing competing phase is likelier than usual.", "r²SCAN leaves the 4f electron of trivalent Ce at the Fermi level, which can make an insulator a metal. A partly filled 4f shell has several states in r²SCAN, and a calculation can end in one that is up to 0.1 eV per atom above the lowest. r²SCAN can make the volume of a compound of divalent Eu 5% too small.", "The ground state's two gaps alone don't show whether spin–orbit coupling has inverted the bands.", "r²SCAN can choose the wrong magnetic order in a metal."], "caution": "The crystal's structure or ground state is in some doubt; see the notes after the results.", "structure": {"cell": {"a": 8.827, "b": 6.076, "c": 6.215}, "sites": [["Ra", "2a", 0, 0.2437, 0], ["Ce", "4c", 0.2624, 0.2459, 0.4697], ["Eu", "2b", 0.5, 0.2593, 0.9164], ["O", "2a", 0, 0.3043, 0.4618], ["O", "2b", 0.5, 0.1277, 0.5251], ["O", "4c", 0.2298, 0.0642, 0.7855], ["O", "4c", 0.323, 0.4551, 0.1754]], "relaxed_in": "r²SCAN", "starting_structure": "a guess, made by putting other elements into another crystal's structure, with its cell estimated from like compounds, by learned potentials and a fit to DFT's volumes"}, "values": {"sites": {"Eu": {"isomer_shift_mm_per_s": -8.9, "quadrupole_coupling_mm_per_s": null}}}, "ground_state": {"method": "r²SCAN", "program": "dft", "energy_above_hull_meV_per_atom": 47, "magnetic_order": "ferromagnetic", "kind_of_order_is_decided_in_this_method": false}, "notes_on_the_results": {"notes": ["At Eu the calculation gives a quadrupole coupling eQVzz of −11.54 mm/s, from Vzz = −9.19 at 52° to its shortest bond (to O) and η = 0.14, with Vzz in 10²¹ V/m².", "No quadrupole coupling is given as a value, since the f shell isn't half full, and this calculation can't be relied on for which of its orbitals are filled.", "No hyperfine field is given, since in our tests at Eu and Gd its contact part was 3 to 8 times the whole measured field.", "The remaining notes are on the crystal's structure and ground state.", "The magnetic order is undecided, since the lowest states are too close to rank with confidence.", "r²SCAN puts europium's filled 4f states too high, which often closes a gap, and then makes its magnetic order unreliable. In that functional the crystal's electrons nearly fill whole bands, so the real one may well be a semiconductor."]}, "run_times": {"this_property": ["r²SCAN single point with electric field gradients (20 atoms, 560 k-points, spin-polarised): 7.4 min on 32 vCPUs (AMD EPYC).", "r²SCAN single point with electric field gradients (20 atoms, 280 k-points, spin-polarised): 16 min on 16 vCPUs (Intel Xeon).", "Together these used 8.3 vCPU-hours."]}}